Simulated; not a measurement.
{"formula": "Ba4AgZn3", "space_group": "Pmm2", "property": "electric field gradients and quadrupole couplings", "method": {"name": "r²SCAN", "program": "dft", "known_error": "In our tests on 74 crystals, 83 quadrupole couplings of various elements lay typically 10% from the measured ones, and within 25% four times in five, though small ones can be far off."}, "notes": ["The gradients are for atoms at rest. Vzz is the tensor's principal value of largest size. A coupling is the size of eQVzz/h, for the isotope's tabulated quadrupole moment Q (Stone, IAEA, INDC(NDS)-0833, 2021). A site's number counts its element's sites in the structure's order."], "caution": "Some of these results are doubtful; see the notes after them.", "values": {"sites": {"Ba1": {"Vzz_1e21_V_per_m2": -6.59, "asymmetry": 0.14, "isotope": "137Ba", "quadrupole_coupling_size_MHz": 37.6, "highest_NQR_line_MHz": 18.9}, "Ba2": {"Vzz_1e21_V_per_m2": -6.06, "asymmetry": 0.09, "isotope": "137Ba", "quadrupole_coupling_size_MHz": 34.6, "highest_NQR_line_MHz": 17.3}, "Ba3": {"Vzz_1e21_V_per_m2": -3.18, "asymmetry": 0.49, "isotope": "137Ba", "quadrupole_coupling_size_MHz": 18.2, "highest_NQR_line_MHz": 9.44}, "Ba4": {"Vzz_1e21_V_per_m2": -4.15, "asymmetry": 0.16, "isotope": "137Ba", "quadrupole_coupling_size_MHz": 23.7, "highest_NQR_line_MHz": 11.9}, "Ag": {"Vzz_1e21_V_per_m2": -6.09, "asymmetry": 0.38}, "Zn1": {"Vzz_1e21_V_per_m2": -2.64, "asymmetry": 0.28, "Vzz_axis": "along b", "isotope": "67Zn", "quadrupole_coupling_size_MHz": 7.79, "highest_NQR_line_MHz": 2.3}, "Zn2": {"Vzz_1e21_V_per_m2": -5.04, "asymmetry": 0.1, "Vzz_axis": "along b", "isotope": "67Zn", "quadrupole_coupling_size_MHz": 14.9, "highest_NQR_line_MHz": 4.45}, "Zn3": {"Vzz_1e21_V_per_m2": -5.15, "asymmetry": 0.22, "Vzz_axis": "along b", "isotope": "67Zn", "quadrupole_coupling_size_MHz": 15.2, "highest_NQR_line_MHz": 4.52}}}, "structure": {"cell": {"a": 5.115, "b": 4.745, "c": 11.698}, "sites": [["Ba", "1a", 0, 0, 0], ["Ba", "1b", 0, 0.5, 0.287], ["Ba", "1c", 0.5, 0, 0.4949], ["Ba", "1d", 0.5, 0.5, 0.7912], ["Ag", "1a", 0, 0, 0.6966], ["Zn", "1b", 0, 0.5, 0.5898], ["Zn", "1c", 0.5, 0, 0.1877], ["Zn", "1d", 0.5, 0.5, 0.0975]], "relaxed_in": "r²SCAN", "starting_structure": "a calculated one from the Alexandria database"}, "ground_state": {"method": "r²SCAN", "program": "dft", "energy_above_hull_meV_per_atom": 21, "magnetic_order": "none"}, "notes_on_the_results": {"notes": ["At Ba1, Ba2, Ba3, Ba4 and Ag, a coarser mesh of k-points may change the gradient by up to a quarter, or by 0.04 × 10²¹ V/m² where it is small."]}, "run_times": {"this_property": ["r²SCAN single point with electric field gradients, 2 runs (8 atoms): 23 s (648 k-points) and 41 s (1,320 k-points) on 16 vCPUs (AMD EPYC)."]}}